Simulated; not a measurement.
{"formula": "Na3Eu(PO4)2", "space_group": "C2/m", "property": "Mössbauer parameters", "of": {"nucleus": "151Eu"}, "method": {"name": "r²SCAN", "program": "dft", "known_error": "In our tests its isomer shifts missed 26 measured ones by 1.3 mm/s on average, of a range of 14."}, "notes": ["The parameters are for atoms at rest. Velocities are for the γ ray of 21.54 keV. The coupling is eQVzz, for the ground level's tabulated quadrupole moment Q of +903 mb (Stone, IAEA, INDC(NDS)-0833, 2021).", "The isomer shift is against EuF₃, from the density at the nucleus by a straight line that is fitted to the measured shifts of 26 sites. It spreads the shifts of Eu(II) about half as widely again as they are measured. For Eu(III) it has held only in oxides and a fluoride. Beside Cl and Br, r²SCAN left that ion partly divalent, and its shift 4 mm/s too low. We haven't compared this nucleus's calculated couplings with measured ones.", "Spin–orbit coupling is left out, which can move the gradients at and beside Eu. In our tests it moved some heavy elements' by next to nothing, and Bi's in Bi₂Se₃ by over half.", "The gradients are those of the magnetic state, whose order, uneven filling of the orbitals or slight distortion can give a site a gradient or an asymmetry that the structure's symmetry forbids.", "The remaining notes are on the crystal's structure and ground state.", "r²SCAN puts Eu's filled 4f levels too high, which narrows the gap of a compound of divalent Eu or closes it, and its volume can be 5% too small. It also binds trivalent Eu too weakly, by about 0.6 eV for each Eu atom beyond its usual error, in our test against measurement.", "Beside the open 4f shell of trivalent Ce, Eu or Yb, the gap in r²SCAN usually opens at the 4f levels, and was 4 to 8 times too narrow in our tests on five oxides.", "r²SCAN can choose the wrong magnetic order, or give one to a crystal that really has none."], "caution": "The crystal's structure or ground state is in some doubt; see the notes after the results.", "structure": {"cell": {"a": 8.905, "b": 5.688, "c": 6.839, "beta": 93.41}, "sites": [["Na", "2a", 0, 0, 0], ["Na", "4i", 0.3217, 0, 0.1824], ["Eu", "2c", 0, 0, 0.5], ["P", "4i", 0.3442, 0, 0.7109], ["O", "4i", 0.2218, 0, 0.8583], ["O", "4i", 0.2685, 0, 0.5033], ["O", "8j", 0.053, 0.2807, 0.2583]], "relaxed_in": "r²SCAN", "starting_structure": "a calculated one, made by putting other elements into a structure from the Materials Project or the Crystallography Open Database and relaxing it with the learned potential PET-OMat"}, "values": {"sites": {"Eu": {"isomer_shift_mm_per_s": 0.4, "quadrupole_coupling_mm_per_s": null}}}, "ground_state": {"method": "r²SCAN", "program": "dft", "energy_above_hull_meV_per_atom": 11, "magnetic_order": "antiferromagnetic", "kind_of_order_is_decided_in_this_method": false}, "notes_on_the_results": {"notes": ["At Eu the calculation gives a quadrupole coupling eQVzz of ±24.25 mm/s, from Vzz = ±19.3 and η = 0.98, with Vzz in 10²¹ V/m².", "No quadrupole coupling is given as a value, since the f shell isn't half full, and this calculation can't be relied on for which of its orbitals are filled.", "No hyperfine field is given, since in our tests at Eu and Gd its contact part was 3 to 8 times the whole measured field.", "The remaining notes are on the crystal's structure and ground state.", "The crystal lies 11 meV per atom above another structure of this formula, one built by analogy with a form of K₃EuP₂O₈, in space group P2_1.", "Its Eu has a moment of about 6 μB, which marks it as trivalent, or nearly so. The real trivalent ion has no moment in its ground state, since its orbital moment, which is left out here, cancels its spin. r²SCAN also puts its one empty majority-spin 4f level at or just above the Fermi level, which closes any real gap or makes it far too narrow.", "The magnetic order is undecided, since the lowest states are too close to rank with confidence.", "The gap depends on the order: in r²SCAN and on the same k-points, another state, with a net moment of 6.0 μB per formula unit, has a gap that is 0.19 eV narrower."]}, "run_times": {"this_property": ["r²SCAN single point with electric field gradients (28 atoms, 144 k-points, spin-polarised): 34 s on 16 vCPUs (AMD EPYC)."]}}